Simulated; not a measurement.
{"formula": "BaCr2O4", "space_group": "Pmmn", "property": "magnetic ground state among collinear orders", "method": {"name": "r²SCAN+U (U = 1 eV on Cr)", "program": "dft", "known_error": "On oxides and halides with a U in our tests, it told rightly whether a magnet has a net moment or is an antiferromagnet in 158 of 184, missed measured ordered moments by 0.3 μB on average, and gave an order to 10 of 11 that really have none. Its competing phases and elements may have used one too. Put on one zero, their energies agreed within 0.13 meV per atom in nine of ten, but about one magnetic run in fifty ended in another state."}, "notes": ["The moments are spins alone, and a site's is that within a sphere whose radius is about 0.4 of its atom's shortest bond.", "A label such as Cr1 counts that element's sites, in the structure's order.", "In our tests on oxides, the gap in r²SCAN with a U missed measured ones by 0.5 eV on average, and was about as often too wide as too narrow."], "caution": "Some of these results are doubtful; see the notes after them.", "values": {"magnetic_order": "antiferromagnetic", "kind_of_order_is_decided_in_this_method": true, "net_moment_μB_per_formula_unit": 0.0, "site_moments_μB": {"Cr1": [2.42, -2.42], "Cr2": [2.41, -2.41]}, "list_of_orders": [{"order": "spins opposed in all of the Cr1–Cr2 pairs at 2.98 Å, none of the Cr2–Cr2 pairs at 5.97 Å, 1/3 at 6.00 Å and all of the Cr1–Cr1 pairs at 6.14 Å", "energy_meV_per_magnetic_atom": -16.0}, {"order": "spins opposed in all of the Cr1–Cr2 pairs at 2.98 Å, none of the Cr2–Cr2 pairs at 5.97 Å, none at 6.00 Å and none of the Cr1–Cr1 pairs at 6.14 Å", "energy_meV_per_magnetic_atom": -15.8}, {"order": "spins opposed in half of the Cr1–Cr2 pairs at 2.98 Å, half of the Cr2–Cr2 pairs at 5.97 Å, all at 6.00 Å and all of the Cr1–Cr1 pairs at 6.14 Å", "energy_meV_per_magnetic_atom": -14.9}, {"order": "the ground state's order (spins opposed in half of the Cr1–Cr2 pairs at 2.98 Å, half of the Cr2–Cr2 pairs at 5.97 Å, 2/3 at 6.00 Å and all of the Cr1–Cr1 pairs at 6.14 Å)", "energy_meV_per_magnetic_atom": -14.9}, {"order": "parallel spins", "energy_meV_per_magnetic_atom": 0}]}, "structure": {"origin_choice": 2, "cell": {"a": 5.926, "b": 12.321, "c": 5.171}, "sites": [["Ba", "2a", 0.25, 0.25, 0.1323], ["Ba", "2b", 0.25, 0.75, 0.4437], ["Cr", "4c", 0, 0, 0], ["Cr", "4e", 0.25, 0.0052, 0.5022], ["O", "4e", 0.25, 0.086, 0.8311], ["O", "4e", 0.25, 0.5803, 0.1685], ["O", "8g", -0.0029, 0.0871, 0.3335]], "relaxed_in": "r²SCAN+U (U = 1 eV on Cr)", "starting_structure": "a measured one from the Crystallography Open Database"}, "ground_state": {"method": "r²SCAN+U", "program": "dft", "energy_above_hull_meV_per_atom": 0}, "notes_on_the_results": {"notes": ["By their coarse meshes of k-points, the list's energies can be several meV off.", "Spins are opposed in all of the Cr1–Cr1 pairs at 2.96 Å and in all of the Cr2–Cr2 pairs at 2.97 Å.", "This is the lowest state found from 45 collinear starts. The list's distances and energies, per Cr, are from rougher runs with fewer k-points, on the structure relaxed from parallel spins. With the two compared states relaxed and with the full k-points, this state lies 21 meV per Cr below parallel spins. The order that is lowest in the list ends 0.8 meV per Cr above this one. The list leaves out further states, from −14.9 up.", "In its magnetic order, a distortion shifts atoms by up to 0.05 Å, which is averaged out in the structure that is given."]}}